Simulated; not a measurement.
{"formula": "Ag6TaVS8", "space_group": "P-4m2", "property": "shifts of the vibrations at Γ with pressure", "method": {"name": "harmonic modes at Γ, from force constants by displacements in r²SCAN+rVV10, in cells with 2% less and more volume, with the shape and atoms relaxed", "program": "The DFT code, with our own scripts for the modes and their slopes", "known_error": "In our tests on 14 insulators without moments, half of 62 measured slopes, all under 10 cm⁻¹ per GPa, were met within 0.4, and nine in ten within 1.1."}, "notes": ["A Grüneisen parameter is −d ln ν/d ln V, and a slope is that times the frequency over the bulk modulus, both at zero pressure and 0 K.", "Under 50 cm⁻¹ neither a Grüneisen parameter nor a slope counts as a value, since a small error in the forces can change them much.", "In our tests, two codes' Grüneisen parameters differed by up to 0.15 for lines above 170 cm⁻¹, and mostly by up to 0.4 for those from 90 to 150, and none under 90 was compared. For a line near 90 cm⁻¹ that pressure softens fast, they were −5.9 and −4.4.", "Polar modes are taken at their transverse frequencies.", "The values leave out spin–orbit coupling.", "The remaining notes are on the crystal's structure and ground state.", "r²SCAN+rVV10 puts Cu's and Ag's filled d levels too high, so such a compound's gap is typically 0.6 to 1.1 eV too narrow, and can close."], "caution": "Some of these results are doubtful; see the notes after them.", "structure": {"cell": {"a": 8.437, "c": 5.973}, "sites": [["Ag", "1a", 0, 0, 0], ["Ag", "1b", 0.5, 0.5, 0], ["Ag", "4i", 0.2479, 0.2479, 0.5], ["Ta", "1c", 0.5, 0.5, 0.5], ["V", "1d", 0, 0, 0.5], ["S", "4j", 0.2159, 0, 0.2827], ["S", "4k", 0.2738, 0.5, 0.2752]], "relaxed_in": "r²SCAN+rVV10", "starting_structure": "a calculated one from the Open Quantum Materials Database"}, "values": {"highest_mode_slope_cm-1_per_GPa": -2.3, "highest_mode_gruneisen_parameter": -0.15, "least_gruneisen_parameter_of_modes_from_50_cm-1": -0.22, "modes": [{"frequency_cm-1": 12, "symmetry": "A2", "allowed_in": "neither Raman nor infrared", "gruneisen_parameter": null, "slope_cm-1_per_GPa": null, "kinetic_energy_and_motion": "Ag 86%"}, {"frequency_cm-1": 36, "symmetry": "B2", "allowed_in": "Raman and infrared", "gruneisen_parameter": null, "slope_cm-1_per_GPa": null, "kinetic_energy_and_motion": "Ag 64%, S 20%"}, {"frequency_cm-1": 36, "symmetry": "E", "allowed_in": "Raman and infrared", "gruneisen_parameter": null, "slope_cm-1_per_GPa": null, "kinetic_energy_and_motion": "Ag 90%"}, {"frequency_cm-1": 36, "symmetry": "A2", "allowed_in": "neither Raman nor infrared", "gruneisen_parameter": null, "slope_cm-1_per_GPa": null, "kinetic_energy_and_motion": "Ag 90%"}, {"frequency_cm-1": 39, "symmetry": "E", "allowed_in": "Raman and infrared", "gruneisen_parameter": null, "slope_cm-1_per_GPa": null, "kinetic_energy_and_motion": "Ag 89%"}, {"frequency_cm-1": 64, "symmetry": "E", "allowed_in": "Raman and infrared", "gruneisen_parameter": 1.1, "slope_cm-1_per_GPa": 2.7, "kinetic_energy_and_motion": "Ag 82%"}, {"frequency_cm-1": 91, "symmetry": "B1", "allowed_in": "Raman", "gruneisen_parameter": 1.9, "slope_cm-1_per_GPa": 6.6, "kinetic_energy_and_motion": "Ag 89%"}, {"frequency_cm-1": 94, "symmetry": "B2", "allowed_in": "Raman and infrared", "gruneisen_parameter": 1.8, "slope_cm-1_per_GPa": 6.3, "kinetic_energy_and_motion": "Ag 73%, Ta 24%"}, {"frequency_cm-1": 98, "symmetry": "E", "allowed_in": "Raman and infrared", "gruneisen_parameter": 1.6, "slope_cm-1_per_GPa": 5.7, "kinetic_energy_and_motion": "Ag 68%, Ta 27%"}, {"frequency_cm-1": 106, "symmetry": "B2", "allowed_in": "Raman and infrared", "gruneisen_parameter": 1.8, "slope_cm-1_per_GPa": 7.4, "kinetic_energy_and_motion": "Ag 96%"}, {"frequency_cm-1": 117, "symmetry": "A1", "allowed_in": "Raman", "gruneisen_parameter": 1.7, "slope_cm-1_per_GPa": 7.7, "kinetic_energy_and_motion": "Ag 95%"}, {"frequency_cm-1": 118, "symmetry": "E", "allowed_in": "Raman and infrared", "gruneisen_parameter": 1.6, "slope_cm-1_per_GPa": 7.2, "kinetic_energy_and_motion": "Ag 59%, Ta 30%"}, {"frequency_cm-1": 128, "symmetry": "B2", "allowed_in": "Raman and infrared", "gruneisen_parameter": 1.6, "slope_cm-1_per_GPa": 7.5, "kinetic_energy_and_motion": "Ag 63%, Ta 26%"}, {"frequency_cm-1": 144, "symmetry": "B2", "allowed_in": "Raman and infrared", "gruneisen_parameter": 1.8, "slope_cm-1_per_GPa": 9.8, "kinetic_energy_and_motion": "S 39%, V 34%, Ag 27%"}, {"frequency_cm-1": 150, "symmetry": "E", "allowed_in": "Raman and infrared", "gruneisen_parameter": 1.6, "slope_cm-1_per_GPa": 9.4, "kinetic_energy_and_motion": "S 42%, V 36%, Ag 22%"}, {"frequency_cm-1": 211, "symmetry": "A2", "allowed_in": "neither Raman nor infrared", "gruneisen_parameter": 2.05, "slope_cm-1_per_GPa": 16.4, "kinetic_energy_and_motion": "S 87%"}, {"frequency_cm-1": 224, "symmetry": "E", "allowed_in": "Raman and infrared", "gruneisen_parameter": 1.92, "slope_cm-1_per_GPa": 16.2, "kinetic_energy_and_motion": "S 90%"}, {"frequency_cm-1": 242, "symmetry": "A2", "allowed_in": "neither Raman nor infrared", "gruneisen_parameter": 1.9, "slope_cm-1_per_GPa": 17.4, "kinetic_energy_and_motion": "S 88%"}, {"frequency_cm-1": 242, "symmetry": "E", "allowed_in": "Raman and infrared", "gruneisen_parameter": 1.94, "slope_cm-1_per_GPa": 17.7, "kinetic_energy_and_motion": "S 89%"}, {"frequency_cm-1": 264, "symmetry": "B2", "allowed_in": "Raman and infrared", "gruneisen_parameter": 0.97, "slope_cm-1_per_GPa": 9.6, "kinetic_energy_and_motion": "S 86%"}, {"frequency_cm-1": 264, "symmetry": "E", "allowed_in": "Raman and infrared", "gruneisen_parameter": 0.99, "slope_cm-1_per_GPa": 9.9, "kinetic_energy_and_motion": "S 90%"}, {"frequency_cm-1": 273, "symmetry": "B1", "allowed_in": "Raman", "gruneisen_parameter": 0.93, "slope_cm-1_per_GPa": 9.5, "kinetic_energy_and_motion": "S 93%"}, {"frequency_cm-1": 273, "symmetry": "A1", "allowed_in": "Raman", "gruneisen_parameter": 0.89, "slope_cm-1_per_GPa": 9.2, "kinetic_energy_and_motion": "S 98%"}, {"frequency_cm-1": 295, "symmetry": "E", "allowed_in": "Raman and infrared", "gruneisen_parameter": 0.83, "slope_cm-1_per_GPa": 9.2, "kinetic_energy_and_motion": "S 94%"}, {"frequency_cm-1": 296, "symmetry": "A1", "allowed_in": "Raman", "gruneisen_parameter": 0.94, "slope_cm-1_per_GPa": 10.5, "kinetic_energy_and_motion": "S 99%"}, {"frequency_cm-1": 298, "symmetry": "B2", "allowed_in": "Raman and infrared", "gruneisen_parameter": 0.86, "slope_cm-1_per_GPa": 9.7, "kinetic_energy_and_motion": "S 89%"}, {"frequency_cm-1": 298, "symmetry": "B1", "allowed_in": "Raman", "gruneisen_parameter": 0.92, "slope_cm-1_per_GPa": 10.4, "kinetic_energy_and_motion": "S 95%"}, {"frequency_cm-1": 361, "symmetry": "A1", "allowed_in": "Raman", "gruneisen_parameter": -0.19, "slope_cm-1_per_GPa": -2.5, "kinetic_energy_and_motion": "S 99%; stretches V–S"}, {"frequency_cm-1": 373, "symmetry": "B2", "allowed_in": "Raman and infrared", "gruneisen_parameter": -0.18, "slope_cm-1_per_GPa": -2.5, "kinetic_energy_and_motion": "S 80%, Ta 18%; stretches Ta–S"}, {"frequency_cm-1": 374, "symmetry": "E", "allowed_in": "Raman and infrared", "gruneisen_parameter": -0.2, "slope_cm-1_per_GPa": -2.8, "kinetic_energy_and_motion": "S 80%, Ta 18%; stretches Ta–S"}, {"frequency_cm-1": 396, "symmetry": "A1", "allowed_in": "Raman", "gruneisen_parameter": -0.22, "slope_cm-1_per_GPa": -3.2, "kinetic_energy_and_motion": "S 99%; stretches Ta–S"}, {"frequency_cm-1": 398, "symmetry": "B2", "allowed_in": "Raman and infrared", "gruneisen_parameter": -0.16, "slope_cm-1_per_GPa": -2.3, "kinetic_energy_and_motion": "V 55%, S 44%; stretches V–S"}, {"frequency_cm-1": 401, "symmetry": "E", "allowed_in": "Raman and infrared", "gruneisen_parameter": -0.15, "slope_cm-1_per_GPa": -2.3, "kinetic_energy_and_motion": "V 54%, S 45%; stretches V–S"}], "bulk_modulus_GPa": 27, "percent_change_of_axes_for_1_percent_of_volume": {"a": 0.33, "c": 0.34}}, "ground_state": {"method": "r²SCAN+rVV10", "program": "dft", "energy_above_hull_meV_per_atom": 46, "magnetic_order": "none"}, "notes_on_the_results": {"notes": ["The lowest frequency is too near zero to tell whether the crystal would distort, since for such a vibration a real one under 20 cm⁻¹ can't be told from an imaginary one.", "A separate calculation of its harmonic spectrum, by frozen waves, found no imaginary mode at its own wavevectors."]}, "run_times": {"this_property": ["r²SCAN+rVV10 relaxation in a fixed cell, 5 runs (16 atoms, 175 k-points): from 24 s (1 step) to 46 s (4 steps) on 16 vCPUs (AMD EPYC), summing to 2.9 min.", "r²SCAN+rVV10 finite-difference Γ-point phonons with their ground state, 4 runs (16 atoms): from 4.5 min (54 k-points) to 14 min (250 k-points) on 16 vCPUs (Intel Xeon), summing to 41 min.", "Together these used 12 vCPU-hours."]}}